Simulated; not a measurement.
{"subject": "Segregation of B as an interstitial to the metastable form of the coincidence interface of Al-terminated θ-CuAl2(001) with N-terminated WC-type TaN(0001)", "series": ["Guests as interstitials at the metastable form of the coincidence interface of Al-terminated θ-CuAl2(001) with N-terminated WC-type TaN(0001), in which the guest changes", "B as an interstitial at the interfaces of CuAl2 (θ phase), in which the other material or the faces that meet changes"], "method": "Plane-wave PAW r²SCAN, at a cutoff of 510 eV, with no spin–orbit coupling, zero-point energy or entropy. The periodic cell has 210 sites and one guest for every 1.08 nm² of the interface, 8.5 Å from its images. Its size is fixed, and its second interface, whose atoms are held, is 13.9 Å away across the CuAl2. The learned potential PET-MAD proposed forms at the interface from 66 starts. r²SCAN relaxed 7 of those forms, mostly the likeliest to be lowest. The perfect crystal, in a cell of 96 sites, was searched likewise. The potential also started the guest on the host's sites, with that atom pushed into a hole or onto the face, and in further holes. Forms that DFT found lower from those are included. Throughout, the perfect crystal included, the guest is an added atom. It may prefer another sort of site, which isn't compared here. A guest beside a vacancy wasn't tried, and a large one may lie lower there. Nor was it tried on the sites of the TaN or inside that, where it may lie lower. Relaxations ran to 0.015 eV/Å, looser than the program's default, on 4 k-points with a Gaussian smearing of 0.25 eV. Each energy is a single point on 24 k-points, at a smearing of 0.15 eV, with a search for lower electronic states, extrapolated to no smearing. In those the program solves a few k-points and interpolates to the rest, which isn't its default, and the search's trials take a coarser mesh. The other cells' meshes are about as dense. The other methods are such single points on r²SCAN's lowest structures, scaled to their own volume of CuAl2: PBEsol (480 eV, lengths × 1.0011) and RPBE (480 eV, lengths × 1.0199). Neighbours are an element's atoms up to 1.25 times as far as its nearest. A Bader charge is left out where the program warned that the basins are ill-defined. A segregation energy is a form's energy less that of the guest's lowest form in the perfect crystal, so a negative one means that the interface binds it. Whether the guest would dissolve or precipitate isn't tested.", "known_errors": "In our tests on 6 cases at interfaces, twice the area moved the lowest segregation energy by 0.04 eV on average (8% of the mean size, and at most 0.11 eV), and the change in the work of separation by 0.07 eV on average (8% of the mean size, and at most 0.18 eV). Harder searches on other potentials found a form over 0.05 eV lower, in the bulk or at the interface, in none of 20 random cases, and on the faces in 4 of 20. None of those tests had a compound wire or SiO2. An added guest in a conducting compound has many forms. ", "lab_check": "Too few measurements could be compared to pass or fail our segregation energies at interfaces. Against the only one, a loosely measured enthalpy at Al's interface with Al₂O₃, r²SCAN bound the guest too weakly, by 57% of the measured size.", "clean_interface": {"method": "r²SCAN", "surface_cells_of_wire_and_partner": [3, 15], "angle_between_their_shortest_lattice_vectors_deg": 15.0, "wire_strain_percent": 0, "partner_principal_strains_percent": [0.1, -3.7], "wire_thickness_A": 13.9, "partner_thickness_A": 9.8, "wire_atoms_in_a_full_layer": 18, "wire_atoms_added_at_the_interface": 15, "wires_outer_layers": [{"atoms": 14, "spacing_from_the_partners_first_layer_A": 1.09}], "pairs_across_the_interface": {"Al-N": {"shortest_A": 1.87, "within_2.3_A": {"pairs_per_nm2": 38.9, "mean_A": 1.99}}, "Al-Ta": {"shortest_A": 2.94, "within_3.49_A": {"pairs_per_nm2": 38.9, "mean_A": 3.05}}, "Cu-N": {"shortest_A": 3.08}, "Cu-Ta": {"shortest_A": 4.49}}, "work_of_separation_J_m2": 5.51, "parted_face": "The faces keep the interface's own arrangement or number of atoms, so they aren't both perfect.", "work_of_adhesion_against_a_perfect_face_J_m2": 4.86, "work_of_parting_one_layer_within_the_wire_J_m2": 2.47, "found_by": "learned potentials' searches over translations and the number of the wire's formula units, with the lowest forms relaxed in r²SCAN. The orientation and termination were chosen, and the interface was kept sharp.", "antisites": "The clean interface already has Cu on or near sites of the crystal's Al (2.6 to 3.1 Å from the plane) and Al on a site of the crystal's Cu (3.6 Å from the plane). Sites here are named by their atoms in the clean cell. So a guest or vacancy in such an atom's place is really on the other sublattice, and its binding includes that antisite's removal, while the other element in its place restores the crystal's order."}, "doubts": ["Some of these results are doubtful; see the notes after them."], "in_the_perfect_crystal": [{"form": "interstitial", "r²SCAN": {"nearest_site_of_the_clean_cell_A": 1.43, "guest_to_neighbours_A": {"Al": [2.01, 2.11, 2.11, 2.31, 2.38], "Cu": [2.34, 2.34]}, "guest_Voronoi_volume_A3": 10.2, "largest_move_of_the_host_A": 0.59, "guest_Bader_charge_e": -2.77}}, {"form": "interstitial", "r²SCAN": {"nearest_site_of_the_clean_cell_A": 1.49, "guest_to_neighbours_A": {"Al": [2.07, 2.12, 2.12, 2.44, 2.44], "Cu": [2.44, 2.44, 2.45, 2.45]}, "guest_Voronoi_volume_A3": 9.8, "largest_move_of_the_host_A": 0.58, "guest_Bader_charge_e": -2.59, "above_the_lowest_eV": 0.23}}], "at_the_interface": [{"form": "near a site of Al, whose atom it has pushed into a hole, 2.1 Å from the plane", "such_places_per_nm2": 0.93, "r²SCAN": {"site_without_the_guest": {"neighbours": "2 Cu at a mean 2.54 Å and 10 Al at a mean 2.86 Å", "Voronoi_volume_A3": 15.4}, "guest_to_the_pushed_atom_A": 2.41, "guest_off_that_site_A": 1.0, "guest_to_neighbours_A": {"Cu": [2.01, 2.15], "Al": [2.11, 2.2, 2.3, 2.41, 2.45]}, "guest_Voronoi_volume_A3": 10.1, "largest_move_of_the_host_but_for_the_pushed_atom_A": 3.02, "guest_Bader_charge_e": -2.52, "segregation_energy_eV": -0.51}}, {"form": "interstitial, 4.2 Å from the plane", "such_places_per_nm2": 0.93, "r²SCAN": {"nearest_site_of_the_clean_cell_A": 1.81, "guest_to_neighbours_A": {"Cu": [2.08], "Al": [2.1, 2.15, 2.24, 2.33, 2.38, 2.49]}, "guest_Voronoi_volume_A3": 10.3, "largest_move_of_the_host_A": 0.3, "segregation_energy_eV": -0.43}}, {"form": "interstitial, 2.0 Å from the plane", "such_places_per_nm2": 0.93, "r²SCAN": {"nearest_site_of_the_clean_cell_A": 1.7, "guest_to_neighbours_A": {"Cu": [2.03, 2.09], "Al": [2.12, 2.14, 2.25, 2.42, 2.5]}, "guest_Voronoi_volume_A3": 9.7, "largest_move_of_the_host_A": 1.03, "guest_Bader_charge_e": -2.48, "segregation_energy_eV": -0.37}}, {"form": "interstitial, 2.0 Å from the plane", "such_places_per_nm2": 0.93, "r²SCAN": {"nearest_site_of_the_clean_cell_A": 1.64, "guest_to_neighbours_A": {"Cu": [2.03, 2.05, 2.06], "Al": [2.09, 2.31, 2.41, 2.51]}, "guest_Voronoi_volume_A3": 9.7, "largest_move_of_the_host_A": 1.01, "guest_Bader_charge_e": -1.75, "segregation_energy_eV": -0.34}}, {"form": "interstitial, 3.8 Å from the plane", "such_places_per_nm2": 0.93, "r²SCAN": {"nearest_site_of_the_clean_cell_A": 1.81, "guest_to_neighbours_A": {"Cu": [1.98, 2.15, 2.15], "Al": [2.08, 2.13, 2.45, 2.54]}, "guest_Voronoi_volume_A3": 9.4, "largest_move_of_the_host_A": 0.24, "guest_Bader_charge_e": -1.96, "segregation_energy_eV": -0.16}}, {"form": "interstitial, 2.1 Å from the plane", "such_places_per_nm2": 0.93, "r²SCAN": {"nearest_site_of_the_clean_cell_A": 1.23, "guest_to_neighbours_A": {"Al": [2.05, 2.09, 2.15, 2.17, 2.23]}, "guest_Voronoi_volume_A3": 11.2, "largest_move_of_the_host_A": 0.9, "segregation_energy_eV": 0.0}}], "lowest_form": {"segregation_energy_eV": {"r²SCAN": -0.51, "PBEsol": -0.63, "RPBE": -0.48}, "agreement": "The methods agree on the sign. In r²SCAN, PBEsol and RPBE the interface binds the guest. They span 0.15 eV, or 24% of the largest."}, "cohesion": {"method": "The cell is parted between its two materials by 13 Å of vacuum, with a dipole correction, and relaxed. The change in the work of separation is the guest's energy on the faces less that in its lowest form at the interface (Rice and Wang's measure), so a positive one strengthens it and a negative one embrittles it. This is ideal brittle parting, with no plasticity, and it matters only as far as the guest gathers there. r²SCAN relaxed 6 of the potential's forms on the faces. The two materials stay joined at the cell's second interface.", "lab_check": "This sort missed its lab check, of the sign of a guest's effect on adhesion. With the guest in the lowest form that counted on either face, r²SCAN (in some cases r²SCAN+rVV10) had the right sign in 12 of 13 cases where it lowers a measured adhesion, and in 6 of 11 where it raises one (3 of 11 before we found values on oxides' faces unsound, and stopped counting them). With the guest kept on the wire's face those were 9 of 13 and 9 of 11. Most of the measurements are loose, and a bare face can be far more reactive than a real one.", "doubts": ["Some of these results are doubtful; see the notes after them."], "with_the_guest_on_the_face_of_the_wire": {"form": "added, 1.1 Å beneath the outermost plane of the face of CuAl2, though open to the vacuum", "r²SCAN": {"guest_to_neighbours_A": {"Cu": [2.13, 2.36], "Al": [2.14, 2.2, 2.22, 2.26, 2.38]}, "largest_move_of_the_host_A": 0.76, "change_in_work_function_eV": 0.01, "segregation_energy_eV": -0.69}, "change_in_work_of_separation_eV_per_guest": {"r²SCAN": -0.17, "PBEsol": -0.1, "RPBE": -0.08}, "at_this_coverage": {"r²SCAN": {"J_m2": -0.03, "percent_of_the_clean_work": -0.5}}, "agreement": "The methods agree on the sign. In r²SCAN, PBEsol and RPBE it lowers the work of this parting, which isn't the easiest. They span 0.09 eV, or 53% of the largest."}, "with_the_guest_on_the_face_of_the_other_material": {"form": "added, 0.5 Å beyond the outermost plane of the face of TaN", "r²SCAN": {"guest_to_neighbours_A": {"N": [1.47, 1.47, 1.49]}, "largest_move_of_the_host_A": 0.33, "guest_Bader_charge_e": 2.19, "change_in_work_function_eV": -0.23, "segregation_energy_eV": -2.96}, "change_in_work_of_separation_eV_per_guest": {"r²SCAN": -2.45, "PBEsol": -2.35, "RPBE": -1.93}, "at_this_coverage": {"r²SCAN": {"J_m2": -0.36, "percent_of_the_clean_work": -6.6}}, "agreement": "The methods agree on the sign. In r²SCAN, PBEsol and RPBE it lowers the work of separation of the interface. They span 0.52 eV, or 21% of the largest."}, "notes_on_the_results": {"doubts": ["Relaxed again without the guest, the host of the form on the CuAl2 ends in another form, 0.31 eV below the clean parted cell in r²SCAN. The guest's energies there count from that host. If it takes that form only once the guest has gone, they're too high by as much.", "The host's moves on the faces count from a stored cell, which moves by up to 1.5 Å with no guest.", "Relaxed again without the guest, the host of the form on the TaN ends in another form, 0.35 eV below the clean parted cell in r²SCAN. The guest's energies there count from that host. If it takes that form only once the guest has gone, they're too high by as much.", "The clean CuAl2 parts more easily within itself, so this isn't where the joint would break, and its own atoms may also gain by staying on the other face.", "So its faces are metastable, and the value of a guest that disturbs them is unsure by up to about 1.8 eV."]}}, "structure": {"about": "The lowest form at the interface, relaxed in r²SCAN, in Å, from the guest outwards. The interface is normal to z.", "cell": [[6.001, 6.001, 0.0], [-12.001, 6.001, 0.0], [1.547, -1.258, 23.651]], "atoms": "B 0.00 0.00 0.00; Cu -1.08 0.92 -1.42; Al 1.21 0.56 1.64; Cu 0.01 -1.36 -1.67; Al -0.70 -1.45 1.50; Al 2.14 -0.56 -0.61; Al 1.05 2.07 -0.65; Al -1.51 1.33 1.40; Al -2.42 -1.32 -0.80; N 0.85 -1.06 2.67; N 0.03 1.78 2.63; N -1.96 -0.23 2.58; Al 1.13 0.54 -3.04; Cu 1.48 -3.11 -0.50; Cu -1.07 -3.30 -0.38; Al 2.11 -2.25 1.64; Al -1.49 3.23 -0.71; Al -3.46 1.27 -0.73; Al 0.42 3.41 1.55; Al -1.89 -0.52 -3.27; Cu 3.14 1.47 -1.75; Al -3.62 -0.56 1.52; N 2.85 1.00 2.58; Ta -0.37 0.17 4.08; Al -0.75 2.46 -3.21; N -1.15 -3.02 2.64; Al 4.02 -0.30 1.65; Al 2.14 -2.46 -2.91; Al 3.25 2.60 1.48; Cu 0.20 -1.50 -4.17; Al 0.17 -4.32 1.48; Al -0.81 -3.47 -2.88; N -2.75 2.56 2.64; Cu 3.95 -2.21 -0.98; Ta 2.43 -0.62 4.12; N 3.59 -1.78 2.72; Ta 0.44 -2.64 4.11; Ta 1.64 2.19 4.09; N 1.66 -3.86 2.65; Al 4.99 0.26 -0.63; Ta -2.36 -1.82 4.07; Al -2.38 4.17 1.60; Al 4.15 -0.60 -3.03; Ta -1.16 2.97 4.10; Al -4.42 2.26 1.58; N -3.95 -2.21 2.59; Ta -3.17 0.98 4.08; N -0.75 4.56 2.65; Cu -2.81 1.53 -4.27; Al -3.82 -2.46 -2.87; Cu -3.92 3.73 -0.37; Al -5.31 -1.00 -0.76; N -4.78 0.59 2.60; Cu 3.26 1.50 -4.16; Al -0.83 0.44 -5.57; N 0.83 -1.03 5.54; Al 2.32 -0.64 -5.23; Al -4.85 0.61 -3.06; Al 3.32 -4.51 -1.47; N 0.04 1.78 5.52; Al 1.17 2.37 -5.21; N -1.97 -0.22 5.52; Al -3.79 3.41 -2.91; Al 2.91 -5.09 1.56; Al -1.74 -2.51 -5.33; Ta 4.44 1.38 4.09; N 5.66 0.16 2.64; Cu -5.99 1.60 -0.80; Ta 3.26 -3.43 4.09; Al -1.68 5.34 -2.85; N 2.83 0.99 5.53; N -1.17 -3.02 5.53; Al 1.20 -3.62 -5.22; Al -3.70 -0.48 -5.38; Cu 6.21 -1.55 -1.69; Al -6.43 0.25 1.56; Ta -5.17 -1.02 4.10; N -2.77 2.57 5.54; Al -1.86 3.65 -5.31; Ta 5.24 -1.44 4.08; Cu 0.29 -1.69 -6.59; Ta -3.96 3.77 4.13; N 3.63 -1.82 5.54; Cu 3.22 -4.56 -4.01; N 1.64 -3.82 5.55; Ta -0.37 0.18 6.97; N 4.41 -4.69 2.70; Al 6.86 -1.10 1.57; N -3.97 -2.22 5.52; Al 4.16 -2.52 -5.24; Cu -5.72 -1.49 -4.11; N -0.76 4.58 5.54; N -4.77 0.59 5.53; Ta 2.43 -0.62 7.00; Ta -5.99 1.79 4.07; Cu 3.32 1.40 -6.53; Ta 0.44 -2.63 7.00; Cu 7.48 0.27 -0.38; N 6.49 -2.61 2.70; Ta 1.63 2.18 6.99; Al 5.30 0.52 -5.31; Al 1.26 0.40 -7.43; Cu -2.81 1.69 -6.81; Ta -2.37 -1.82 6.98; Al -4.81 2.48 -5.38; Cu 6.21 -1.51 -4.17; Ta -1.17 2.98 6.98; Al 7.11 0.51 -2.88; Ta -3.17 0.98 6.98; Al -0.44 2.44 -7.34; Al -6.74 2.53 -3.02; Cu -7.79 -0.37 -0.35; N 5.63 0.18 5.54; Al 2.46 -2.50 -7.47; Ta 7.24 0.57 4.12; Al -3.75 5.45 -5.16; Ta 4.44 1.37 6.99; Ta 3.23 -3.42 7.01; N 4.43 -4.62 5.54; Al -3.55 -2.41 -7.30; N 0.82 -1.02 8.41; Al -6.73 0.51 -5.29; N 0.02 1.79 8.39; N -1.98 -0.21 8.40; Cu 3.23 -4.68 -6.54; Ta -5.17 -1.02 6.99; Al -0.86 -3.39 -8.04; Cu -5.69 -1.42 -6.55; Ta 5.23 -1.42 7.02; N 6.43 -2.62 5.54; N 8.45 -0.64 2.69; Ta -3.97 3.78 7.01; N 2.81 1.00 8.41; Al -1.90 0.48 -8.71; Ta -7.96 -0.23 4.13; N -1.17 -3.02 8.41; Cu -0.08 -1.19 -9.03; Al 4.49 -0.28 -8.00; Cu 6.26 -1.45 -6.59; N -2.78 2.58 8.41; Al -4.63 0.36 -8.01; Al -3.46 4.06 -7.65; Ta -5.97 1.78 7.00; N 3.63 -1.81 8.45; N 1.63 -3.81 8.45; N -3.97 -2.21 8.42; N -0.76 4.59 8.42; Cu 3.03 1.66 -8.98; N -4.77 0.58 8.42; Al 0.54 1.58 -9.67; Ta -0.39 0.19 9.82; Al 2.33 -0.78 -9.59; Cu -2.58 -1.81 -9.40; Cu 0.77 4.06 -9.04; Cu -1.59 3.17 -9.34; Ta 7.23 0.58 7.02; N 8.43 -0.62 5.57; N 5.64 0.17 8.45; Ta 2.40 -0.57 9.88; Ta 0.39 -2.60 9.90; Al -6.70 2.42 -7.40; Ta 1.59 2.20 9.92; Ta -2.34 -1.82 9.88; Ta -1.19 2.99 9.84; Ta -3.16 0.99 9.88; Cu -3.83 2.27 -9.45; Al 7.09 0.66 -7.66; Cu 4.08 -2.48 -9.37; N 4.43 -4.61 8.44; Ta -7.97 -0.22 7.01; Cu 3.00 -4.64 -9.10; Ta 4.43 1.37 9.87; N 6.42 -2.61 8.45; Ta 3.23 -3.41 9.92; Al -7.27 -0.40 -8.36; Ta -5.16 -1.04 9.91; N 0.76 -0.95 11.25; Ta -3.96 3.80 9.92; Ta 5.23 -1.42 9.97; N -0.06 1.79 11.23; N -1.95 -0.21 11.25; Al 0.36 -0.74 -11.39; Cu -6.22 1.61 -9.51; Al 1.72 -3.09 -10.94; Cu -5.57 4.37 -9.06; Al -1.94 1.47 -11.27; Cu 2.45 1.03 -11.22; Cu 4.59 -0.44 -10.60; N 2.81 1.05 11.21; Ta -5.98 1.79 9.90; N -1.19 -3.09 11.29; Al -1.56 -3.01 -11.31; N -2.75 2.59 11.27; N 3.51 -1.78 11.23; N 8.43 -0.61 8.45; Al 1.61 3.81 -11.37; N -3.89 -2.18 11.31; N 1.64 -3.79 11.48; N -0.77 4.54 11.31; N -4.76 0.58 11.32; Al -2.72 4.22 -11.23; Ta 7.25 0.58 9.95; Al -5.02 0.65 -11.36; N 5.64 0.24 11.26; Al 7.08 0.31 -10.55; Ta -7.98 -0.23 9.92; N 4.45 -4.66 11.28; Al -5.86 3.53 -11.34; N 6.48 -2.64 11.26; Al -7.97 1.37 -11.35; N 8.44 -0.60 11.26"}, "notes_on_the_results": {"doubts": ["The clean interface is only metastable. ", "In its lowest form the pushed Al atom lies on a site of Cu, and not in a hole."]}, "run_times": ["relaxations with the learned potential PET-MAD, which propose the guest's sites, 4 runs (96 to 210 atoms): 154 to 1,804 s each on 16 vCPUs (AMD EPYC).", "r²SCAN relaxation, 9 runs (96 to 97 atoms): 91 to 408 s each on 8 vCPUs (AMD EPYC, Intel Xeon).", "r²SCAN single point, with a search for lower electronic states, in the DFT code, 3 runs (96 to 97 atoms): 354 to 2,136 s each on 8 vCPUs (AMD EPYC, Intel Xeon).", "PBEsol stresses of the perfect crystal, for its lattice, in the DFT code (6 atoms): 51 s on 16 vCPUs (AMD EPYC).", "PBEsol single point, with a search for lower electronic states, in the DFT code, 2 runs (96 to 97 atoms): 186 to 235 s each on 8 vCPUs (AMD EPYC, Intel Xeon).", "RPBE stresses of the perfect crystal, for its lattice, in the DFT code (6 atoms): 49 s on 16 vCPUs (AMD EPYC).", "RPBE single point, with a search for lower electronic states, in the DFT code, 2 runs (96 to 97 atoms): 235 to 252 s each on 8 vCPUs (AMD EPYC).", "r²SCAN relaxation, 11 runs (210 to 211 atoms): 417 to 2,080 s each on 16 vCPUs (AMD EPYC, Intel Xeon).", "r²SCAN single point, with a search for lower electronic states, in the DFT code (210 atoms): 1,476 s on 16 vCPUs (AMD EPYC).", "r²SCAN relaxation, 15 runs (210 to 211 atoms): 18 to 42 s each on one H100.", "r²SCAN single point, with a search for lower electronic states, in the DFT code, 10 runs (210 to 211 atoms): 57 to 178 s each on one H100.", "PBEsol single point, with a search for lower electronic states, in the DFT code, 5 runs (210 to 211 atoms): 42 to 80 s each on one H100.", "PBEsol single point, with a search for lower electronic states, in the DFT code, 2 runs (210 atoms): 39 to 62 s each on one H200.", "RPBE single point, with a search for lower electronic states, in the DFT code, 5 runs (210 to 211 atoms): 40 to 72 s each on one H100.", "RPBE single point, with a search for lower electronic states, in the DFT code, 2 runs (210 atoms): 31 to 64 s each on one H200.", "r²SCAN relaxation (210 atoms): 38 s on one H200.", "r²SCAN single point, with a search for lower electronic states, in the DFT code (210 atoms): 153 s on one H200."]}